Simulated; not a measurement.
{"formula": "C2H8Co3O10S2", "space_group": "P2_1/c", "property": "band gap", "method": {"name": "HSE06, without phonons or spin–orbit coupling", "program": "dft", "known_error": "In our tests on 44 magnetic insulators of 3d metals, HSE06 missed the measured gap, mostly an edge of absorption, by 0.7 eV on average, and was usually too wide."}, "notes": ["Excitations within a partly filled d shell can absorb light far below this gap.", "Coordinates of k are in the reciprocal axes of the conventional cell.", "The remaining notes are on the crystal's structure and ground state.", "r²SCAN+rVV10 can choose the wrong magnetic order, or give one to a crystal that really has none."], "structure": {"cell": {"a": 8.928, "b": 5.148, "c": 9.96, "beta": 92.66}, "sites": [["Co", "2a", 0, 0, 0], ["Co", "4e", 0.0823, 0.0228, 0.3599], ["H", "4e", 0.1573, 0.7323, 0.6709], ["H", "4e", 0.1955, 0.1532, 0.5948], ["H", "4e", 0.4178, 0.5217, 0.6328], ["H", "4e", 0.4922, 0.2712, 0.0664], ["C", "4e", 0.4976, 0.5597, 0.4305], ["O", "4e", 0.0582, 0.6585, 0.6823], ["O", "4e", 0.0963, 0.16, 0.552], ["O", "4e", 0.211, 0.6478, 0.4205], ["O", "4e", 0.2945, 0.2192, 0.3457], ["O", "4e", 0.3361, 0.6009, 0.2082], ["S", "4e", 0.3227, -0.0009, 0.8442]], "relaxed_in": "r²SCAN+rVV10", "starting_structure": "a measured one from the Crystallography Open Database"}, "values": {"band_gap_eV": 4.45, "gap_type": "direct", "valence_top_at": "zone-boundary point k = (0.5, 0.5, −0.5)", "conduction_bottom_at": "zone-boundary point k = (0.5, 0.5, −0.5)", "least_direct_gap_eV": 4.45}, "ground_state": {"method": "r²SCAN+rVV10", "program": "dft", "energy_above_hull_meV_per_atom": 152, "band_gap_eV": 1.35, "magnetic_order": "antiferromagnetic"}, "run_times": {"this_property": ["HSE06 single point with band energies (50 atoms, 18 k-points, bands at 7 k-points, spin-polarised): 2.5 min on 16 vCPUs (AMD EPYC)."]}}